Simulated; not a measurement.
{"formula": "CdAl2Te4", "space_group": "I-4", "property": "point defect", "of": {"defect": "Te vacancy"}, "method": {"name": "DD-RSH-CAM supercell at one k-point, with the atoms held where r²SCAN+rVV10 left them after a search in PBEsol, and corrected for its size", "program": "VASP 6.6.1, with our DFT code for the band gap and the permittivities, and pydefect 0.10.1 for the correction", "known_error": "Seven anion vacancies' levels were 0.2 eV from measured ones on average."}, "notes": ["Charges from +2 to −2 were calculated, in a supercell of 56 atoms whose images lie 12.4 Å apart. There, at one mean-value k-point, away from Γ, VASP relaxed 14 defect structures with PBEsol, and then, with r²SCAN+rVV10, the best at each charge that the defect held. A relaxation stops, often at its first step in the second functional, once it is predicted to gain under 4 meV more in the first or 8 meV in the second, and that gain is counted. One that runs out of steps may have up to 50 meV left. The size correction (after Kumagai and Oba) uses a static permittivity of 9.5 to 9.6 by axis.", "VASP then ran DD-RSH-CAM on six of the defect's structures and on the perfect cell, with the atoms held. Those are the states that were stable in r²SCAN or might become so, and the hybrid hasn't tested any other charge. The valence-band top is the perfect cell's highest level, moved by r²SCAN's step from its k-point to the true top, and the gap of 2.9 eV is DD-RSH-CAM's by our DFT code. These values leave out spin–orbit coupling, which narrows the ground state's gap by 0.26 eV. DD-RSH-CAM's share of exact exchange falls from 100% at short range to 14% at long range, which is the inverse of the crystal's electronic permittivity, and is half way between at 0.4 Å.", "Only the nearest neighbours are listed, so longer bonds may be left out.", "The remaining notes are on the crystal's structure and ground state.", "The gap in r²SCAN+rVV10 is typically 20 to 30% too narrow, by our tests.", "With spin–orbit coupling a gap in r²SCAN+rVV10 is usually too narrow, so it needn't be nearer the real one than the gap without."], "caution": "Some of these results are doubtful; see the notes after them.", "values": {"host_band_gap_eV": 2.89, "stable_charges": [2, 0, -1, -2], "transition_levels": [{"charges": "+2/0", "above_valence_band_eV": 0.97, "below_conduction_band_eV": 1.92}, {"charges": "0/-1", "above_valence_band_eV": 1.82, "below_conduction_band_eV": 1.07}, {"charges": "-1/-2", "above_valence_band_eV": 2.01, "below_conduction_band_eV": 0.88}]}, "structure": {"cell": {"a": 6.193, "c": 11.782}, "sites": [["Cd", "2a", 0, 0, 0], ["Al", "2b", 0, 0, 0.5], ["Al", "2c", 0, 0.5, 0.25], ["Te", "8g", 0.2261, 0.2455, 0.6378]], "relaxed_in": "r²SCAN+rVV10", "starting_structure": "a calculated one from the Materials Project"}, "ground_state": {"method": "r²SCAN+rVV10", "program": "our DFT code", "energy_above_hull_meV_per_atom": 0, "magnetic_order": "none"}, "notes_on_the_results": {"notes": ["As the Fermi level rises through the gap, the defect's charge goes from +2 to 0, then −1, then −2. (+2/0) lies 0.97 eV above the valence-band top and 1.92 eV below the conduction-band bottom. It takes more than one electron at once (negative U), and there the charge +1 lies 0.38 eV higher. (0/−1) lies 1.82 eV above the valence-band top and 1.07 eV below the conduction-band bottom. (−1/−2) lies 2.01 eV above the valence-band top and 0.88 eV below the conduction-band bottom.", "Counting from the valence-band top, the study from r²SCAN+rVV10's energies, in HSE06's gap of 2.6 eV, has (+2/0) at 0.74 eV; (0/−1) at 1.50 eV; (−1/−2) at 1.89 eV. That puts (+2/0) 1.83 eV, (0/−1) 1.07 eV and (−1/−2) 0.69 eV below HSE06's conduction-band bottom.", "At a charge of +2, its 2 nearest Al (at first 2.63 Å away) move about 0.75 Å outwards, and its nearest Cd (at first 2.83 Å away) moves about 0.65 Å outwards. At a charge of 0, its 2 nearest Al (at first 2.63 Å away) move about 0.5 Å inwards, and its nearest Cd (at first 2.83 Å away) moves about 0.6 Å outwards. At a charge of −1, with one unpaired electron and 66% of the atoms' spin on two Al, two Te and one Cd, one Cd atom nearby moves 1.7 Å towards the site, and then has 2 Al at 2.80 Å and 2 Te at 3.10 to 3.27 Å. At a charge of −2, one Cd atom nearby moves 2.0 Å towards the site, and then has 2 Al at 2.61 to 2.66 Å.", "The charge −1 is stable by only 0.09 eV, which is within this method's error, so it may not be stable at all."]}, "run_times": {"this_property": ["Our DFT code, r²SCAN DFPT permittivity and Born charges with their ground state (7 atoms, 75 k-points, 7×7×7 k-mesh for the density and further k-points of its own for the field's response): 80 s on 4 vCPUs (AMD EPYC 9R45).", "Our DFT code, RPA@r²SCAN dielectric matrix at one q-point with its ground state (7 atoms, 4 k-points, 942 empty bands, 150 eV screening cutoff): 25 s on 16 vCPUs (AMD EPYC).", "Our DFT code, DD-RSH-CAM single point (7 atoms, 4×4×4 k-mesh): 57 s on 16 vCPUs (AMD EPYC).", "Our DFT code, DD-RSH-CAM's screened stand-in single point with band energies (7 atoms, 4×4×4 k-mesh, bands at 2 k-points): 57 s on 16 vCPUs (Intel Xeon).", "Our DFT code, r²SCAN single point, 2 runs (7 atoms): 9 s (4×4×4 k-mesh) and 17 s (200 k-points) on 4 vCPUs (AMD EPYC).", "Our DFT code, r²SCAN single point with band energies, 2 runs (7 atoms, 4×4×4 k-mesh): 11 s (bands at 26 k-points) and 18 s (bands at 62 k-points) on 4 vCPUs (AMD EPYC).", "Our DFT code, HSE06 single point with band energies (7 atoms, 4×4×4 k-mesh, bands at 2 k-points): 56 s on 16 vCPUs (AMD EPYC).", "Our DFT code, r²SCAN single point with band energies (7 atoms, 75 k-points, bands at 4 k-points): 9 s on 4 vCPUs (Intel Xeon 6975P-C).", "Our DFT code, r²SCAN DFPT Γ-point phonons, permittivity and Born charges with their ground state (7 atoms, 75 k-points, 7×7×7 k-mesh for the density and further k-points of its own for the field's response): 2.2 min on 4 vCPUs (AMD EPYC 9R45).", "pydefect, finite-size charge corrections, 26 runs: 2 to 4 s each on 4 vCPUs, summing to 60 s.", "Its runs, timed or not, include those on the perfect crystal, and the semilocal search for the defect's structures."]}}